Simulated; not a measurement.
{"material": "amorphous Si₀.₇Zr₀.₃O₂ on monolayer WS₂", "family": "amorphous insulators on monolayer channels", "design": {"channel": "WS2", "host": "Si", "guest": "Zr", "share": 0.3, "nitrogen": 0}, "what": "one periodic stack of amorphous Si₀.₇Zr₀.₃O₂ and monolayer WS₂, with two interfaces", "formula": "W12Zr12H8O84S24Si28", "method": "A stack is periodic, with one perfect trigonal prismatic sheet of 12 formula units between the two faces of a film of the insulator. The film was melted and quenched alone by the learned potential PET-MAD, with every mass set to 25 u, and four hydrogens on each face, which extra anions balance (two H₂O in an oxide). Restraints kept it within 21 Å, the anions apart, and each hydrogen on an anion near its face. That potential, with D3's dispersion, laid the sheet on the film and set the stack's height. Then r²SCAN+rVV10 relaxed its atoms for up to about eight steps at Γ, and r²SCAN at one other k-point lined up the sheet and the film's middle by the potentials at their atoms. The insulator's edges are medians over 6 cells of the glass alone, which PET-MAD quenched and r²SCAN relaxed. They are from PBE0 with 1/ε∞ of exact exchange, in one snapshot of PET-MAD's zero-point and 300 K vibrations. The sheet is cut from the 2H crystal, as r²SCAN+rVV10 relaxes that. Its edges are the free sheet's in HSE06, each moved as spin–orbit coupling moves r²SCAN's. The code is our DFT code, but for the crystal, the spin–orbit shifts and the glass's ε∞, which are VASP's.", "check_against_measurements": {"summary": "This method failed its check, against 20 barriers for holes by photoemission on MoS₂ and WS₂ of one or more layers. A change of insulator was 1.31 eV off (root mean square), where 0.5 was allowed and predicting no change gives 1.28. The values were 1.0 eV off, and the worst, one each of TiO₂ and ZnO, 2.5 eV. Three changes of channel on silica were 0.95 eV off, against 0.57. Six conduction edges by internal photoemission were from 0.4 eV too low to 1.4 eV too high. These figures are from before hydrogen was tethered to the anions in the melt. The channel's gap, which the barrier for electrons subtracts, is unchecked, as are the density, the permittivity and the bonds.", "properties": {}}, "caveats": ["The barriers rest on the dipoles of the film's faces, which the potential and the assumed amount of hydrogen set, and the standard errors leave that out. The potential feels no long-range field, and nothing keeps a film unpolarised. So a stack's barriers are for the film's middle, between faces whose own can differ by 2 eV. An insulator that is grown on a sheet may meet it quite differently, and its screening of the sheet's gap isn't included.", "A stack has a gap if r²SCAN gives it over 0.3 eV at its one k-point. The others are averaged in, and the mean is unsound if they are the majority.", "By our own rule, a cell is partly crystallised if its cations' strongest Bragg peak is over half a perfect crystal's. Glassy ones have 0.15 to 0.4 of it, and some lie between.", "The hybrid's gaps of these glasses can miss those of real films by about 2 eV either way. Silica's is 9.9 eV against a measured 8.9 (Afanas'ev and Stesmans, 2000).", "The quick quench leaves defects in some films, such as molecules of water, or silicon with under four anions."], "against_photoemission": "This very pair wasn't compared. In the check's SiO₂ on monolayer WS₂, the barrier for holes is 0.97 eV above one group's measured value. In the check's SiO₂ on multilayer WS₂, the insulator's conduction edge over the channel's valence edge is 0.59 eV above one group's measured value, and the barrier for holes is 0.85 eV above one group's measured value. This design may miss by another amount.", "this_stack": {"electron_barrier_ev": 2.643, "hole_barrier_ev": 3.458, "r2scan_gap_at_one_k_point_ev": 2.488}, "mean_of_all_stacks": {"electron_barrier_ev": 2.302, "hole_barrier_ev": 3.799, "percent_with_a_gap": 100.0}, "partly_crystallised": false, "strongest_bragg_peak_of_the_cations": 0.287, "closest_pair_across_without_hydrogen": {"atoms": "S–O", "angstrom": 2.9}, "hydrogens_on_no_anion": 0, "oxygens_with_two_or_more_hydrogens": 0, "silicons_with_under_four_anions": 0, "quench_ps": 14.1, "structure_from_learned_potential": {"lattice_angstrom": [[10.97, 0.0, 0.0], [-5.485, 9.5, 0.0], [0.0, 0.0, 26.713]], "sites_fractional": [["W", 0.1701, 0.6757, 0.0565], ["S", 0.8379, 0.3415, 0.9995], ["S", 0.838, 0.3422, 0.1158], ["W", 0.3372, 0.0083, 0.057], ["S", 0.0022, 0.6739, 0.9983], ["S", 0.004, 0.6752, 0.1153], ["W", 0.171, 0.1752, 0.0569], ["S", 0.8358, 0.8404, 0.9989], ["S", 0.8383, 0.8428, 0.1161], ["W", 0.3373, 0.5088, 0.0574], ["S", 0.0039, 0.1753, 0.9988], ["S", 0.0036, 0.1743, 0.1147], ["W", 0.5039, 0.8413, 0.0575], ["S", 0.1711, 0.5085, 0.9984], ["S", 0.1708, 0.5112, 0.1146], ["W", 0.5034, 0.3415, 0.0576], ["S", 0.1704, 0.0083, 0.9985], ["S", 0.1705, 0.0087, 0.1152], ["W", 0.6706, 0.6758, 0.0585], ["S", 0.3381, 0.3425, 0.9989], ["S", 0.3362, 0.3417, 0.1157], ["W", 0.8364, 0.0072, 0.0572], ["S", 0.5049, 0.6749, 0.9998], ["S", 0.5023, 0.6751, 0.1165], ["W", 0.6705, 0.1751, 0.0574], ["S", 0.3382, 0.8418, 0.9984], ["S", 0.3361, 0.8411, 0.1153], ["W", 0.8372, 0.5085, 0.0575], ["S", 0.5045, 0.1759, 0.9991], ["S", 0.5035, 0.1749, 0.1157], ["W", 0.0031, 0.8412, 0.057], ["S", 0.6699, 0.5096, 0.0001], ["S", 0.6705, 0.5079, 0.1164], ["W", 0.0045, 0.3424, 0.0572], ["S", 0.67, 0.0083, 0.999], ["S", 0.6703, 0.0086, 0.1157], ["Si", 0.9333, 0.963, 0.7433], ["O", 0.4365, 0.2251, 0.6279], ["O", 0.2255, 0.2989, 0.698], ["O", 0.7069, 0.4321, 0.664], ["O", 0.5362, 0.5886, 0.8137], ["Si", 0.991, 0.6874, 0.2718], ["O", 0.1698, 0.9881, 0.8731], ["O", 0.9945, 0.0951, 0.5403], ["O", 0.253, 0.0157, 0.5686], ["O", 0.3236, 0.3153, 0.7883], ["Zr", 0.5527, 0.2889, 0.3459], ["Si", 0.9199, 0.3381, 0.5035], ["O", 0.3167, 0.6358, 0.8031], ["Si", 0.632, 0.9149, 0.5804], ["O", 0.8074, 0.2825, 0.8354], ["Si", 0.0198, 0.6219, 0.6329], ["O", 0.3037, 0.5724, 0.6967], ["O", 0.4502, 0.6372, 0.3534], ["Si", 0.0809, 0.8941, 0.3541], ["Si", 0.6355, 0.1657, 0.5417], ["O", 0.4868, 0.484, 0.7016], ["O", 0.0927, 0.088, 0.7637], ["Zr", 0.7456, 0.6786, 0.5634], ["O", 0.0355, 0.4913, 0.6515], ["O", 0.1079, 0.698, 0.2317], ["Si", 0.0708, 0.1481, 0.3401], ["O", 0.4927, 0.7951, 0.6068], ["O", 0.9668, 0.4017, 0.3845], ["O", 0.5453, 0.6297, 0.2621], ["O", 0.9694, 0.3323, 0.5579], ["O", 0.7556, 0.0331, 0.6171], ["Zr", 0.8859, 0.6242, 0.7917], ["O", 0.3371, 0.4495, 0.6169], ["O", 0.3439, 0.9996, 0.779], ["O", 0.6801, 0.8393, 0.3903], ["O", 0.1555, 0.0659, 0.3512], ["O", 0.9245, 0.9437, 0.685], ["O", 0.9353, 0.8393, 0.3868], ["Si", 0.0184, 0.1129, 0.4822], ["Zr", 0.4128, 0.8128, 0.6728], ["O", 0.1656, 0.142, 0.4613], ["O", 0.5653, 0.8391, 0.7207], ["Zr", 0.153, 0.9288, 0.8055], ["O", 0.8189, 0.011, 0.765], ["O", 0.1313, 0.367, 0.2067], ["Zr", 0.9271, 0.0058, 0.6107], ["Si", 0.4401, 0.5352, 0.3072], ["Si", 0.5035, 0.1193, 0.7833], ["O", 0.696, 0.2333, 0.5967], ["O", 0.5898, 0.001, 0.5407], ["Si", 0.1277, 0.3597, 0.2671], ["Si", 0.3789, 0.1746, 0.5739], ["Zr", 0.9067, 0.2842, 0.6286], ["O", 0.6968, 0.4414, 0.8142], ["O", 0.9967, 0.2706, 0.464], ["O", 0.7393, 0.6021, 0.7377], ["O", 0.8869, 0.9958, 0.4503], ["O", 0.791, 0.2398, 0.6968], ["Si", 0.3851, 0.4467, 0.5608], ["O", 0.9055, 0.0447, 0.3521], ["Si", 0.8476, 0.9229, 0.3954], ["Zr", 0.5301, 0.4422, 0.7689], ["O", 0.4711, 0.6872, 0.4503], ["Si", 0.4645, 0.6791, 0.8306], ["O", 0.9711, 0.5856, 0.3186], ["Si", 0.6874, 0.3188, 0.8518], ["Si", 0.9602, 0.6181, 0.5193], ["O", 0.8824, 0.6742, 0.864], ["O", 0.0198, 0.1981, 0.6369], ["O", 0.7278, 0.8509, 0.5573], ["O", 0.4411, 0.6624, 0.891], ["Si", 0.3653, 0.9597, 0.3881], ["O", 0.6968, 0.3687, 0.9091], ["O", 0.8311, 0.6378, 0.5034], ["O", 0.4414, 0.0802, 0.3447], ["Si", 0.1838, 0.2615, 0.7557], ["O", 0.538, 0.2456, 0.7435], ["O", 0.9734, 0.4992, 0.4875], ["Zr", 0.5924, 0.2224, 0.6676], ["Si", 0.3517, 0.5265, 0.4628], ["O", 0.6249, 0.0733, 0.7724], ["O", 0.3341, 0.2788, 0.5451], ["O", 0.4729, 0.4102, 0.3213], ["O", 0.0969, 0.2038, 0.2835], ["O", 0.9493, 0.4809, 0.763], ["Si", 0.9162, 0.4205, 0.3286], ["Si", 0.7714, 0.5936, 0.6781], ["O", 0.444, 0.8649, 0.39], ["O", 0.4981, 0.1882, 0.5312], ["O", 0.1621, 0.7681, 0.6148], ["O", 0.2359, 0.7604, 0.712], ["O", 0.1973, 0.8559, 0.3733], ["O", 0.9816, 0.8541, 0.5843], ["O", 0.7309, 0.6751, 0.6377], ["O", 0.107, 0.7683, 0.5199], ["Si", 0.6421, 0.9317, 0.7682], ["Zr", 0.87, 0.2706, 0.7662], ["Zr", 0.1729, 0.5962, 0.7513], ["O", 0.8435, 0.6296, 0.2408], ["Si", 0.3402, 0.4539, 0.677], ["Si", 0.0787, 0.3708, 0.4114], ["O", 0.0348, 0.8373, 0.2972], ["O", 0.941, 0.8414, 0.7765], ["O", 0.2122, 0.5069, 0.4331], ["O", 0.997, 0.3744, 0.2886], ["Si", 0.1277, 0.8558, 0.5717], ["O", 0.9442, 0.6644, 0.6765], ["O", 0.1261, 0.2826, 0.3772], ["O", 0.076, 0.3217, 0.7682], ["O", 0.48, 0.0124, 0.6695], ["O", 0.3131, 0.5063, 0.5227], ["O", 0.3908, 0.4097, 0.4479], ["O", 0.552, 0.5282, 0.5528], ["O", 0.3629, 0.038, 0.439], ["O", 0.2791, 0.478, 0.2871], ["O", 0.534, 0.1825, 0.8401], ["O", 0.7503, 0.2456, 0.4978], ["O", 0.102, 0.729, 0.8], ["Zr", 0.3809, 0.2228, 0.4621], ["O", 0.748, 0.3377, 0.3254], ["O", 0.9217, 0.5742, 0.5804], ["Si", 0.5097, 0.7608, 0.3952], ["O", 0.5475, 0.3079, 0.4158], ["O", 0.5826, 0.8451, 0.8193], ["H", 0.8482, 0.6212, 0.2051], ["H", 0.6333, 0.6307, 0.2591], ["H", 0.0575, 0.2862, 0.1897], ["H", 0.1997, 0.7248, 0.2445], ["H", 0.8058, 0.6884, 0.8737], ["H", 0.7591, 0.4689, 0.913], ["H", 0.3885, 0.7021, 0.9053], ["H", 0.1674, 0.9872, 0.9091]]}, "structure_after_r2scan": {"lattice_angstrom": [[10.97, 0.0, 0.0], [-5.485, 9.5, 0.0], [0.0, 0.0, 26.713]], "sites_fractional": [["W", 0.2149, 0.7164, 0.0545], ["S", 0.8821, 0.3826, 0.9965], ["S", 0.8824, 0.3826, 0.1138], ["W", 0.3813, 0.0487, 0.0554], ["S", 0.0476, 0.7157, 0.9958], ["S", 0.0487, 0.7168, 0.1133], ["W", 0.2156, 0.2165, 0.0546], ["S", 0.8805, 0.8816, 0.9959], ["S", 0.8823, 0.8838, 0.1138], ["W", 0.3823, 0.5497, 0.0548], ["S", 0.0484, 0.216, 0.9958], ["S", 0.0474, 0.2145, 0.1124], ["W", 0.5482, 0.8827, 0.0552], ["S", 0.2158, 0.5499, 0.9958], ["S", 0.2157, 0.5508, 0.113], ["W", 0.5476, 0.382, 0.0554], ["S", 0.2155, 0.0491, 0.9963], ["S", 0.2141, 0.0493, 0.1136], ["W", 0.7152, 0.7168, 0.0557], ["S", 0.3827, 0.3832, 0.996], ["S", 0.3807, 0.3827, 0.1139], ["W", 0.8807, 0.0486, 0.0543], ["S", 0.55, 0.717, 0.9968], ["S", 0.5478, 0.716, 0.1142], ["W", 0.7147, 0.2159, 0.0551], ["S", 0.3822, 0.8832, 0.9961], ["S", 0.3808, 0.8816, 0.1139], ["W", 0.8821, 0.5494, 0.0551], ["S", 0.5465, 0.2145, 0.997], ["S", 0.5481, 0.2155, 0.1142], ["W", 0.0477, 0.8825, 0.0547], ["S", 0.7144, 0.5502, 0.9972], ["S", 0.7154, 0.5492, 0.1142], ["W", 0.0489, 0.3832, 0.0546], ["S", 0.7139, 0.0493, 0.996], ["S", 0.7153, 0.0493, 0.1136], ["Si", 0.9248, 0.9512, 0.7436], ["O", 0.4257, 0.2107, 0.6287], ["O", 0.2157, 0.2853, 0.6978], ["O", 0.6993, 0.4206, 0.6641], ["O", 0.5286, 0.5792, 0.8119], ["Si", 0.9532, 0.6647, 0.2759], ["O", 0.1597, 0.9773, 0.8717], ["O", 0.9826, 0.0838, 0.5401], ["O", 0.244, 0.0049, 0.5678], ["O", 0.3157, 0.3035, 0.7882], ["Zr", 0.5374, 0.2775, 0.3463], ["Si", 0.9106, 0.3265, 0.5043], ["O", 0.3075, 0.6245, 0.8022], ["Si", 0.6221, 0.9028, 0.5808], ["O", 0.8023, 0.274, 0.8357], ["Si", 0.0125, 0.6127, 0.6335], ["O", 0.2968, 0.5596, 0.6972], ["O", 0.4332, 0.6261, 0.3563], ["Si", 0.0644, 0.886, 0.3523], ["Si", 0.6264, 0.1549, 0.5426], ["O", 0.4781, 0.4677, 0.7011], ["O", 0.085, 0.0758, 0.7633], ["Zr", 0.7354, 0.6667, 0.5634], ["O", 0.0288, 0.4825, 0.6526], ["O", 0.0423, 0.6465, 0.2309], ["Si", 0.0553, 0.1422, 0.3382], ["O", 0.4836, 0.7815, 0.6073], ["O", 0.9518, 0.391, 0.3885], ["O", 0.5377, 0.6252, 0.2665], ["O", 0.9598, 0.3203, 0.5587], ["O", 0.7454, 0.0205, 0.6177], ["Zr", 0.8784, 0.6123, 0.7905], ["O", 0.3266, 0.436, 0.6172], ["O", 0.3398, 0.9851, 0.7808], ["O", 0.6648, 0.8348, 0.3905], ["O", 0.1386, 0.0576, 0.3476], ["O", 0.9144, 0.9336, 0.6852], ["O", 0.9185, 0.8324, 0.3848], ["Si", 0.0066, 0.1032, 0.4819], ["Zr", 0.4091, 0.8004, 0.6741], ["O", 0.1541, 0.1335, 0.4608], ["O", 0.5602, 0.827, 0.7227], ["Zr", 0.1463, 0.9176, 0.8046], ["O", 0.8116, 0.9985, 0.7667], ["O", 0.1155, 0.3857, 0.2088], ["Zr", 0.918, 0.9959, 0.6108], ["Si", 0.4275, 0.5275, 0.3096], ["Si", 0.498, 0.1082, 0.7852], ["O", 0.6873, 0.223, 0.5974], ["O", 0.5788, 0.9897, 0.5418], ["Si", 0.1148, 0.3615, 0.2684], ["Si", 0.3697, 0.1635, 0.5742], ["Zr", 0.8982, 0.2751, 0.6294], ["O", 0.6898, 0.43, 0.813], ["O", 0.9877, 0.2601, 0.4649], ["O", 0.7299, 0.5905, 0.7374], ["O", 0.8748, 0.9879, 0.4498], ["O", 0.7823, 0.2286, 0.6973], ["Si", 0.3748, 0.4352, 0.5611], ["O", 0.8905, 0.0402, 0.3516], ["Si", 0.8326, 0.9173, 0.3945], ["Zr", 0.5223, 0.4306, 0.7691], ["O", 0.4604, 0.6798, 0.4521], ["Si", 0.4536, 0.6655, 0.8306], ["O", 0.9433, 0.5755, 0.3257], ["Si", 0.6834, 0.3117, 0.8522], ["Si", 0.951, 0.6064, 0.5199], ["O", 0.8799, 0.6605, 0.8627], ["O", 0.0108, 0.1881, 0.637], ["O", 0.7172, 0.8388, 0.5571], ["O", 0.4255, 0.6402, 0.8904], ["Si", 0.3472, 0.9488, 0.389], ["O", 0.6986, 0.3693, 0.9086], ["O", 0.8207, 0.6243, 0.504], ["O", 0.4242, 0.0691, 0.3457], ["Si", 0.1754, 0.2494, 0.7558], ["O", 0.5299, 0.2319, 0.7445], ["O", 0.9648, 0.4877, 0.4885], ["Zr", 0.5829, 0.2106, 0.6687], ["Si", 0.3416, 0.5184, 0.4639], ["O", 0.62, 0.0628, 0.7741], ["O", 0.3238, 0.2671, 0.5455], ["O", 0.4561, 0.3996, 0.3241], ["O", 0.0782, 0.2016, 0.2819], ["O", 0.9405, 0.4681, 0.7621], ["Si", 0.8998, 0.4121, 0.3334], ["Si", 0.7624, 0.5823, 0.678], ["O", 0.4246, 0.853, 0.3919], ["O", 0.4897, 0.1782, 0.5319], ["O", 0.1524, 0.7594, 0.615], ["O", 0.2293, 0.7491, 0.7105], ["O", 0.1795, 0.8486, 0.3736], ["O", 0.9719, 0.8439, 0.5842], ["O", 0.7215, 0.6641, 0.6377], ["O", 0.0973, 0.757, 0.5202], ["Si", 0.635, 0.9198, 0.7705], ["Zr", 0.8618, 0.258, 0.7666], ["Zr", 0.1634, 0.5847, 0.7504], ["O", 0.7961, 0.6082, 0.2523], ["Si", 0.3317, 0.4404, 0.6772], ["Si", 0.0681, 0.3613, 0.4123], ["O", 0.0186, 0.8242, 0.2958], ["O", 0.9324, 0.8288, 0.7759], ["O", 0.2016, 0.497, 0.4341], ["O", 0.9899, 0.3796, 0.2932], ["Si", 0.1179, 0.8455, 0.5716], ["O", 0.9357, 0.654, 0.677], ["O", 0.1143, 0.2751, 0.3765], ["O", 0.0678, 0.3092, 0.7682], ["O", 0.4777, 0.0009, 0.6702], ["O", 0.3027, 0.4964, 0.5238], ["O", 0.382, 0.402, 0.4494], ["O", 0.5418, 0.5153, 0.5531], ["O", 0.3461, 0.0271, 0.4403], ["O", 0.2695, 0.4718, 0.2874], ["O", 0.5291, 0.1745, 0.8415], ["O", 0.741, 0.2335, 0.4984], ["O", 0.0949, 0.7182, 0.7974], ["Zr", 0.3687, 0.2133, 0.463], ["O", 0.7322, 0.3197, 0.3283], ["O", 0.9139, 0.5628, 0.5811], ["Si", 0.4945, 0.7526, 0.3967], ["O", 0.5334, 0.2949, 0.4165], ["O", 0.5723, 0.8332, 0.8215], ["H", 0.7853, 0.587, 0.217], ["H", 0.6261, 0.6262, 0.2638], ["H", 0.0262, 0.3389, 0.1917], ["H", 0.1321, 0.6536, 0.2369], ["H", 0.8062, 0.6737, 0.8766], ["H", 0.7701, 0.4676, 0.9112], ["H", 0.3414, 0.6344, 0.9035], ["H", 0.1704, 0.9866, 0.9075]]}, "definitions": "The barrier for holes is the channel's valence edge less the insulator's, and that for electrons is the insulator's conduction edge less the channel's. By our own rule, the glass's valence edge passes over one filled level for every 20 anions, which in oxides usually puts it 0.2 to 0.7 eV under the highest, and with nitrogen can put it further. Its conduction edge passes over up to as many empty levels that are spread over fewer than ten atoms.", "run_times": ["r²SCAN and HSE06 on the channel in our DFT code, 2 runs (3 to 12 atoms): 22 to 28 s each on 16 vCPUs (AMD EPYC, Intel Xeon).", "melt, quench and vibrations of the glass with PET-MAD, 6 runs (111 atoms): 1,100 to 2,789 s each on 4 vCPUs (AMD EPYC, Intel Xeon).", "r²SCAN relaxation of the glass in our DFT code, 6 runs (111 atoms): 137 to 367 s each on 16 vCPUs (AMD EPYC, Intel Xeon).", "levels of the glass in our DFT code, once with HSE06 and twice with dielectric-dependent PBE0, 6 runs (111 atoms): 236 to 490 s each on 16 vCPUs (AMD EPYC, Intel Xeon).", "melt and quench of the film with PET-MAD, 16 runs (132 atoms): 725 to 1,643 s each on 4 vCPUs (AMD EPYC, Intel Xeon).", "relaxation of the sheet on the film with PET-MAD and D3, 16 runs (168 atoms): 282 to 902 s each on 4 vCPUs (AMD EPYC, Intel Xeon).", "r²SCAN+rVV10 relaxation of the stack in our DFT code, 16 runs (168 atoms): 51 to 141 s each on 16 vCPUs (AMD EPYC, Intel Xeon)."]}